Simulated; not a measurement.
{"formula": "Sr8AgN2", "space_group": "C2/m", "property": "plasma frequency and Fermi velocity", "method": {"name": "r²SCAN+rVV10", "program": "The DFT code and BoltzTraP2 26.3.1", "known_error": "In our tests on 28 metals, its plasma frequencies missed the measured ones by 13% in the median and were mostly too high, most of all in the magnets Fe and FeSn, at 1.7 and 2.6 times the measured."}, "notes": ["BoltzTraP2 interpolated the bands from 516 irreducible k-points. The sums over the Fermi surface are at 300 K, without spin–orbit coupling. The plasma frequency is Drude's, unscreened. All electrons are taken to have one mean free path λ, which isn't calculated. Correlations that make electrons heavier are left out.", "These are the figures of the magnetic order that is given, and can change much with that order."], "caution": "The crystal's structure or ground state is in some doubt; see the notes after the results.", "structure": {"cell": {"a": 13.239, "b": 10.58, "c": 6.806, "beta": 91.24}, "sites": [["Sr", "4i", 0.1902, 0, 0.289], ["Sr", "4i", 0.3765, 0, 0.7455], ["Sr", "8j", 0.1228, 0.1864, 0.7426], ["Ag", "2a", 0, 0, 0], ["N", "4i", 0.2065, 0, 0.6342]], "relaxed_in": "r²SCAN+rVV10", "starting_structure": "a calculated one from the Alexandria database"}, "values": {"plasma_frequency_eV": 1.42, "rms_fermi_velocity_1e5_m_per_s": 2.74, "resistivity_times_mean_free_path_1e-16_ohm_m2": 71.0, "lowest_plasma_frequency_eV": 1.1, "highest_plasma_frequency_eV": 1.6, "resistivity_times_mean_free_path_along_best_axis_1e-16_ohm_m2": 60.4, "resistivity_times_mean_free_path_along_worst_axis_1e-16_ohm_m2": 108}, "ground_state": {"method": "r²SCAN+rVV10", "program": "dft", "energy_above_hull_meV_per_atom": null, "magnetic_order": "antiferromagnetic"}, "notes_on_the_results": {"notes": ["The plasma frequency is 1.60 eV along b, 1.52 at 13° from [101] and 1.10 at 23° from [10−1], with a root mean square of 1.42. On their own k-mesh, these sums have 0.45 states per eV and atom at the Fermi level.", "The resistivity times λ is 60.4 × 10⁻¹⁶ Ω m² at 12° from [101], 60.8 along b and 108 at 23° from [10−1], with a harmonic mean of 71.0.", "The remaining notes are on the crystal's structure and ground state.", "The crystal's relaxation moved far from the starting structure.", "The spin density's absolute value adds up to 2.45 μB per formula unit, and the moments within atomic spheres, without their signs, to 0.04. Before it's relaxed, this state lies 5.5 meV per atom below the one without spin, and 5.5 on a finer k-mesh. Another pattern of the spins is too close in energy to rank, so the pattern is in doubt, and with it the bands near the Fermi level. DFT often gives a metal weak moments that the real one lacks, so this one's may not be real.", "The energy above the hull has no value, since the competing phases weren't searched for spins that no one atom holds, which could lower them too. The crystal's state without spin lies at least 137 meV per atom above the hull, by our list of measured and predicted phases in the same method, and perhaps much more."]}, "run_times": {"this_property": ["r²SCAN+rVV10 single point with band energies, 7 runs (22 atoms, 120 k-points, spin-polarised): from 3.2 min (bands at 32 k-points) to 31 min (bands at 72 k-points) on 16 vCPUs (Intel Xeon), summing to 73 min.", "BoltzTraP2, band interpolation and Boltzmann transport, 4 runs (22 atoms): from 3 s (16 bands, 32 irreducible k-points) to 6 s (18 bands, 516 irreducible k-points) on 4 vCPUs (AMD EPYC), summing to 18 s.", "Together these used 19 vCPU-hours."]}}